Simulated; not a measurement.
{"formula": "SiP2O7", "space_group": "P6_3/m", "property": "electronic permittivity and Born charges", "method": {"name": "HSE06 perturbation theory, with the ions held, on the structure from r²SCAN", "program": "dft", "known_error": "In our tests of HSE06 on 19 crystals without moments, the electronic permittivity was typically 2% from the measured one, and at worst 35% too low."}, "notes": ["The indices and the reflectance, at normal incidence, hold well below the gap and above the vibrations, and the polarisability is by Clausius and Mossotti's relation. A single permittivity is a mean over directions, and the single index and the reflectance follow from the mean electronic permittivity. The principal indices are listed lowest first, and the birefringence is their spread.", "Tensors have x along a and y in the plane of a and b, and a Born tensor is that of the atom at its site's listed position, with a row for each direction of the field. An element's sites are numbered in the structure's order.", "The structure's stability wasn't tested in HSE06.", "The remaining notes are on the crystal's structure and ground state.", "A real form can lie above another if it is made at high pressure or temperature. DFT can also misrank two forms, as r²SCAN puts rutile above anatase, and hcp Co above bcc.", "The gap in r²SCAN is typically 20 to 30% too narrow, by our tests."], "structure": {"cell": {"a": 4.718, "c": 12.032}, "sites": [["Si", "2b", 0, 0, 0], ["P", "4f", "1/3", "2/3", 0.12], ["O", "2c", "1/3", "2/3", 0.25], ["O", "12i", 0.0637, 0.3298, 0.086]], "relaxed_in": "r²SCAN", "starting_structure": "a measured one from the Crystallography Open Database"}, "values": {"electronic_permittivity": 2.47, "refractive_index": 1.57, "principal_refractive_indices": [1.571, 1.571, 1.573], "birefringence": 0.003, "reflectance_below_the_gap": 0.049, "electronic_polarisability_Å3_per_formula_unit": 9.1, "electronic_permittivity_tensor": [[2.47, 0, 0], [0, 2.47, 0], [0, 0, 2.48]], "born_charges_e": [{"site": "Si", "mean": 4.26, "tensor": [[4.54, 0.62, 0], [-0.62, 4.54, 0], [0, 0, 3.7]]}, {"site": "P", "mean": 3.94, "tensor": [[3.64, -0.33, 0], [0.33, 3.64, 0], [0, 0, 4.53]]}, {"site": "O1", "mean": -1.99, "tensor": [[-0.84, 0.01, 0], [-0.01, -0.84, 0], [0, 0, -4.3]]}, {"site": "O2", "mean": -1.69, "tensor": [[-1.2, -0.12, 0], [-0.13, -2.46, -0.63], [-0.06, -0.72, -1.41]]}]}, "ground_state": {"method": "r²SCAN", "program": "dft", "energy_above_hull_meV_per_atom": 6, "magnetic_order": "none"}, "notes_on_the_results": {"notes": ["The remaining notes are on the crystal's structure and ground state.", "The crystal's relaxation began in space group P6_3 with 20 atoms in the primitive cell, and ended within 0.03 Å of the higher symmetry of space group P6_3/m.", "The crystal lies 6 meV per atom above another structure of this formula, a measured one (COD 8103663) in space group P2_1/c."]}, "run_times": {"this_property": ["HSE06 single point (20 atoms, 18 k-points): 9 s on 16 vCPUs (AMD EPYC).", "HSE06 DFPT permittivity and Born charges with their ground state (20 atoms, 18 k-points): 2.7 min on 16 vCPUs (AMD EPYC).", "Together these used 45 vCPU-minutes."]}}